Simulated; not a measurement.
{"formula": "Rb3K3PuI8", "space_group": "R-3m", "property": "electric field gradients and quadrupole couplings", "method": {"name": "r²SCAN+U (U = 1 eV on Pu)", "program": "dft", "known_error": "In our tests on 74 crystals, none a known magnet or with a U, 83 quadrupole couplings lay typically 10% from the measured ones, but small ones can be far off, and in four salts with nearly degenerate d orbitals Fe's Mössbauer splittings were mostly 1.6 to 3 times too large."}, "notes": ["The gradients are for atoms at rest. Vzz is the tensor's principal value of largest size. A coupling is the size of eQVzz/h, for the isotope's tabulated quadrupole moment Q (Stone, IAEA, INDC(NDS)-0833, 2021). A site's number counts its element's sites in the structure's order.", "Spin–orbit coupling is left out, which can move the gradients at and beside Pu and I. In our tests it moved some heavy elements' by next to nothing, and Bi's in Bi₂Se₃ by over half.", "The gradients are those of the magnetic state, whose order, uneven filling of the orbitals or slight distortion can give a site a gradient or an asymmetry that the structure's symmetry forbids. Where it makes a site's atoms differ, the largest is given. An NQR line leaves out the hyperfine field of that order, which would split it.", "The remaining notes are on the crystal's structure and ground state.", "In our tests, r²SCAN+U put plutonium's dihalides, Pu₂Cl₅ and Pu₂Br₅ 40 to 110 meV per atom below mixtures of the metal and the trihalide. That is doubtful, since a study of the phase diagram of Pu and PuCl₃ found no lower chloride (Los Alamos report LADC-5728).", "The ground state's two gaps alone don't show whether spin–orbit coupling has inverted the bands.", "With spin–orbit coupling a gap in r²SCAN+U is usually too narrow, unless the bands are inverted, so it needn't be nearer the real one than the gap without.", "r²SCAN+U can choose the wrong magnetic order, or give one to a crystal that really has none."], "caution": "The crystal's structure or ground state is in some doubt; see the notes after the results.", "values": {"sites": {"Rb": {"Vzz_1e21_V_per_m2": -1.32, "asymmetry": 0.75, "isotope": "87Rb", "quadrupole_coupling_size_MHz": 4.25, "highest_NQR_line_MHz": 2.32}, "K": {"Vzz_1e21_V_per_m2": 0.44, "asymmetry": 0.54, "isotope": "39K", "quadrupole_coupling_size_MHz": 0.645, "highest_NQR_line_MHz": 0.338}, "Pu": {"Vzz_1e21_V_per_m2": null}, "I1": {"Vzz_1e21_V_per_m2": 0.93, "asymmetry": 0.14, "Vzz_axis": "along c", "isotope": "127I", "quadrupole_coupling_size_MHz": 15.4, "highest_NQR_line_MHz": 4.61}, "I2": {"Vzz_1e21_V_per_m2": 3.09, "asymmetry": 0.37, "Vzz_axis": "towards a neighbouring Pu", "isotope": "127I", "quadrupole_coupling_size_MHz": 51.5, "highest_NQR_line_MHz": 15.1}}}, "structure": {"cell": {"a": 10.108, "c": 25.462}, "sites": [["Rb", "9d", 0.5, 0, 0.5], ["K", "9e", 0.5, 0, 0], ["Pu", "3a", 0, 0, 0], ["I", "6c", 0, 0, 0.2541], ["I", "18h", 0.1541, 0.8459, 0.0734]], "relaxed_in": "r²SCAN+U (U = 1 eV on Pu)", "starting_structure": "a calculated one from the Alexandria database"}, "ground_state": {"method": "r²SCAN+U", "program": "dft", "energy_above_hull_meV_per_atom": 2, "magnetic_order": "ferromagnetic", "kind_of_order_is_decided_in_this_method": false}, "notes_on_the_results": {"notes": ["In 10²¹ V/m², Vzz comes out as +1.42 (asymmetry 0.44) at Pu. That isn't given as a value, since the f shell may be partly filled, and this calculation can't be relied on for which of its orbitals are filled.", "By Löwdin's projections, I1's p orbital along the axis of Vzz holds 1.92 electrons, and the two across it 1.92 each on average; I2's p orbital along the axis of Vzz holds 1.84 electrons, and the two across it 1.89 each on average. These counts move charge from anions to cations, so they compare only between sites with like neighbours, and to about 0.03 electron. In our tests an imbalance of under 0.2 electron followed the gradient poorly.", "The remaining notes are on the crystal's structure and ground state.", "The ground state's moments on plutonium are the spins alone, without the orbital moments that spin–orbit coupling brings. The real moments on plutonium, and their order, may be quite different, or they may vanish.", "The magnetic order is undecided, since the lowest states are too close to rank with confidence. The spins lie 10.1 Å or more apart and hardly couple, so they would be paramagnetic at all but the lowest temperatures.", "An order of the f orbitals strains the crystal by up to 0.2%, which is averaged out in the structure that is given.", "The electrons with a U may settle in several states, and this is the lowest that a search found in this cell."]}, "run_times": {"this_property": ["r²SCAN+U single point with electric field gradients (15 atoms, 60 k-points, spin-polarised): 2.5 min on 16 vCPUs (Intel Xeon).", "r²SCAN+U single point (15 atoms, 60 k-points, spin-polarised): 79 s on 16 vCPUs (Intel Xeon).", "Together these used 62 vCPU-minutes."]}}